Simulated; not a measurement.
{"formula": "MgZrO3", "space_group": "R3c", "property": "large polarons", "method": {"name": "r²SCAN, by Fröhlich's model and Feynman's solution of it, from the band masses, the Born charges and the vibrations at Γ", "program": "dft", "known_error": "In our tests on six simple semiconductors and halides, the electrons' coupling lay within 20% of the value that follows from measurements in five (listed by Devreese, arXiv:cond-mat/0004497) and was half of it in CuCl (whose measured phonon we took from memory), and holes, edges of d or f bands and compounds of Pb, Bi or Po weren't tested."}, "notes": ["Masses are in electron masses, at the polar phonons' energy from each band edge, and α is the Fröhlich coupling. The model leaves out short-range forces, which can trap a carrier whatever its α.", "Here k is in the reciprocal vectors of the cell that is given.", "The remaining notes are on the crystal's structure and ground state.", "The gap in r²SCAN is typically 20 to 30% too narrow, by our tests."], "caution": "The crystal's structure or ground state is in some doubt; see the notes after the results.", "structure": {"cell": {"a": 5.288, "c": 14.237}, "sites": [["Mg", "6a", 0, 0, 0], ["Zr", "6a", 0, 0, 0.2119], ["O", "18b", 0.0326, 0.3642, 0.2724]], "relaxed_in": "r²SCAN", "starting_structure": "a calculated one from the Alexandria database"}, "values": {"electron_frohlich_coupling": 3.92, "electron_polaron_binding_meV": 346, "electron_polaron_mass_m_e": 7.7, "hole_frohlich_coupling": null, "hole_polaron_binding_meV": null, "hole_polaron_mass_m_e": null, "mean_longitudinal_polar_phonon_meV": 83}, "ground_state": {"method": "r²SCAN", "program": "dft", "energy_above_hull_meV_per_atom": 48, "magnetic_order": "none"}, "notes_on_the_results": {"notes": ["ε∞ is 4.02 and ε₀ is 18.3, and 1/ε∞ − 1/ε₀, as a mean over directions, is 0.194. The longitudinal polar modes that screen most lie between 57 and 94 meV.", "Electrons, at a point near k = (0.32, 0.3, 0.02): the conductivity mass is 2.4, and α uses ⟨√m⟩² = 2.5. Summed over the polar modes, α is 3.92, and with a mean phonon of 83 meV the length √(ħ/2mω) is 4.3 Å. The polaron is bound by 346 meV, and its mass is 7.7. With the band's anisotropy, the coupling adds to the polaron's mass, to first order, as α = 4.84 would in a round band. By direction and band, the masses run from about 1.1 to 9.6 or more, so one mass stands for them only roughly. So heavy a carrier, with so short a length, may really be a small polaron, which this model doesn't describe. The band is no ellipsoid, and by a rough estimate its warping could change the polaron's mass by a tenth to a fifth.", "Holes, at a point near k = (0.29, 0.29, 0): the conductivity mass is 6.4, and α uses ⟨√m⟩² = 7.4. Summed over the polar modes, α is 6.81, and with a mean phonon of 83 meV the length √(ħ/2mω) is 2.5 Å. The polaron is bound by 654 meV, and its mass is 170. With the band's anisotropy, the coupling adds to the polaron's mass, to first order, as α = 9.14 would in a round band. By direction and band, the masses run from about 2.6 to 68 or more, so one mass stands for them only roughly. The polaron's binding and mass are unsure, since so strongly coupled a carrier may well trap itself and hop, which a large polaron's model doesn't describe. Many carriers would lie further from the edge than the band was followed, so the conductivity mass and the polaron's mass are rough. None of these numbers for the holes counts as a value, since in r²SCAN another valley at a point near k = (0.03, 0.05, 0.48), or a flat stretch of the band, lies within 0.05 eV of their edge, and the model leaves that out.", "Each band within 0.12 eV of an edge is calculated out to 0.4 Å⁻¹ from it, and interpolated smoothly between the calculated directions. The conductivity mass is from the carriers' mean squared speed in those bands, by Boltzmann's weights. Their kT is set to two fifths of the phonons' energy, so that a parabolic band's current would be carried at that energy.", "For the coupling and the range of masses, a band is taken as a parabola in each direction, which understates α and the polaron's mass where it flattens further out. Where it doesn't reach the phonons' energy, the parabola is fitted where it comes nearest to that, and is rough. In the coupling, a split-off band counts by its Boltzmann factor at 300 K, or is left out if it's over 0.04 eV away and flat in some direction. A polaron's mass is the conductivity mass times the factor that Feynman's whole solution gives for the ellipsoid that best fits its band.", "The remaining notes are on the crystal's structure and ground state.", "Learned potentials relaxed some other structures of this formula and put them higher, and DFT didn't calculate them, so one may still be lower."]}, "run_times": {"this_property": ["r²SCAN DFPT Γ-point phonons, permittivity and Born charges with their ground state (10 atoms, 108 k-points, further k-points of its own for the field's response): 23 s on 4 vCPUs (AMD EPYC 9R45).", "r²SCAN single point with band energies, 2 runs (10 atoms, 108 k-points): 10 s (bands at 393 k-points) and 10 s (bands at 197 k-points) on 16 vCPUs (AMD EPYC).", "r²SCAN single point with band energies, 3 runs (10 atoms, 108 k-points): from 6 s (bands at 1 k-point) to 11 s (bands at 30 k-points) on 4 vCPUs (AMD EPYC), summing to 25 s.", "Together these used 8.5 vCPU-minutes."]}}